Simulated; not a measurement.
{"formula": "Sr2FeRuO6", "space_group": "Fm-3m", "property": "orbital make-up of the electronic states", "method": {"name": "r²SCAN+U (U = 2.5 eV on Fe), with Löwdin's projections of the states", "program": "our DFT code", "known_error": "In our tests on eleven compounds of Cr to Ni, VASP's U, which acts on other orbitals than our DFT code's, gave the d states 1 to 9 points more of the valence edge, in one made the lowest empty state another band's, and moved the d states' centre up by up to 0.4 eV and the anion's p down by up to 0.6 in the five where those were compared, while another choice of orbitals often changes a share by 10 to 60% of itself."}, "notes": ["Our DFT code projects the states on free atoms' orbitals, made orthogonal by Löwdin's method, and our own script averages over energy, so counts and shares are approximate.", "A shell's centre is the mean energy of the middle 80% of its filled states, over all its element's atoms, and its marks are the means around their 10% and 90% points. Its count includes its share of the bonds, so a formally empty shell has one too.", "What a shell has below the lowest energy that is counted, as in the 2s bands of N, O and F, is left out, so its count can be short.", "Energies are from the valence-band top, and states are counted down to −12 eV. A shell may have gaps between its marks, so its centre is a mean and needn't be a level. Weight in a distant band can pull a mark far out, and the centre too.", "The U lowers the filled states of the shell that it acts on and raises the empty ones, so these figures depend on its size.", "The shares of the highest filled and the lowest empty state are means over any states that are degenerate with them. Those within 0.3 eV can differ, since a flatter band nearby can outweigh that state.", "The rest of the states lies in shells that aren't named, such as most elements' outer s, or in no orbital, as between the atoms. Most metals' empty p shells aren't projected on, so their neighbours' counts and shares take in part of that weight.", "The empty d shell of Sr is projected on for the shares, and not for the counts.", "The d shell of Sr is wide enough to take in part of the neighbours' states, so its weight in the filled states can be too high.", "The remaining notes are on the crystal's structure and ground state.", "r²SCAN+U can choose the wrong magnetic order, or give one to a crystal that really has none."], "caution": "The crystal's structure or ground state is in some doubt; see the notes after the results.", "structure": {"cell": {"a": 7.853}, "sites": [["Sr", "8c", 0.25, 0.25, 0.25], ["Fe", "4a", 0, 0, 0], ["Ru", "4b", 0.5, 0.5, 0.5], ["O", "24e", 0.253, 0, 0]], "relaxed_in": "r²SCAN+U (U = 2.5 eV on Fe)", "starting_structure": "a calculated one from the Materials Project"}, "values": {"filled_shells": {"Fe 3d": {"electrons_per_atom": 5.6, "centre_eV": -5.99, "lower_mark_eV": -7.5, "upper_mark_eV": -2.0}, "Ru 4d": {"electrons_per_atom": 5.5, "centre_eV": -4.33, "lower_mark_eV": -6.5, "upper_mark_eV": -0.3}, "O 2p": {"electrons_per_atom": 5.1, "centre_eV": -2.9, "lower_mark_eV": -5.9, "upper_mark_eV": -0.9}}, "shares_within_0.3_eV_of_the_valence_band_top_percent": {"O 2p": 56, "Ru 4d": 38, "Sr 4d": 3, "Fe 3d": 1, "the rest": 2}, "shares_within_0.3_eV_of_the_conduction_band_bottom_percent": {"Ru 4d": 56, "O 2p": 27, "Fe 3d": 11, "Sr 4d": 3, "the rest": 3}, "shares_of_the_highest_filled_state_percent": {"O 2p": 59, "Ru 4d": 37, "Sr 4d": 3, "the rest": 2}, "shares_of_the_lowest_empty_state_percent": {"Ru 4d": 56, "O 2p": 23, "Fe 3d": 14, "Sr 4d": 1, "the rest": 6}}, "ground_state": {"method": "r²SCAN+U", "program": "our DFT code", "energy_above_hull_meV_per_atom": 0, "magnetic_order": "antiferromagnetic"}, "notes_on_the_results": {"notes": ["The remaining notes are on the crystal's structure and ground state.", "In its magnetic order, a distortion shifts atoms by up to 0.03 Å, which is averaged out in the structure that is given.", "The crystal has moments on Ru, which has no U, and in our tests on such compounds the gap in r²SCAN+U was typically a third of HSE06's.", "The ground state leaves out spin–orbit coupling, which is strong on Ru, and can change or remove the moments, and with them the order and any gap."]}, "run_times": {"this_property": ["Our DFT code, r²SCAN+U single point with density of states, 2 runs (20 atoms, 6×6×6 k-mesh, 12×12×12 k-mesh for the density of states, spin-polarised): 2.2 to 2.5 min each on 16 vCPUs (AMD EPYC).", "Of these, the runs added for the analysis of the shells (methods run: r²SCAN+U) used 36 vCPU-minutes.", "Of these, the runs added for the analysis of the band edges (methods run: r²SCAN+U) used 40 vCPU-minutes.", "A calculation may also rest on runs that weren't added for it."]}}